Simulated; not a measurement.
{"formula": "Ca3Ti2O7", "space_group": "Cmc2_1", "property": "point defect", "of": {"defect": "Ti on Ca's site", "site": ["Ca", "8b", 0.1876, 0.2415, 0.0761]}, "method": {"name": "r²SCAN supercell at one k-point, searched from several starting structures in PBEsol, relaxed in VASP, given its energies by single points in our DFT code, corrected for its size, and set against HSE06's band edges", "program": "VASP 6.6.1 for the supercells' structures, with our DFT code for their energies, our DFT code for the band edges and the permittivity, and pydefect 0.10.1 for the correction", "known_error": "This sort of defect wasn't checked systematically, but donors' levels deeper than 0.1 eV were 0.4 eV from measured ones on average, and anion vacancies' 0.6 eV; formation energies were 0.5 eV off for Schottky and Frenkel pairs, nearly all in halides, and a like calculation of neutral oxygen vacancies was 0.8 eV off. All those tests but the oxygen vacancies' had VASP's energies for the supercells, and not our DFT code's. The cells weren't relaxed again in our DFT code, which would usually change the energies only slightly. A capture's relaxation and emission peak are more sensitive to that."}, "notes": ["Charges from +2 to 0 were calculated, in a supercell of 96 atoms whose images lie 10.9 Å apart. There, at one mean-value k-point, away from Γ, VASP relaxed nine defect structures with PBEsol, and then, with r²SCAN, the best at each charge that the defect held. A relaxation stops, often at its first step in the second functional, once it is predicted to gain under 4 meV more in the first or 8 meV in the second, and that gain is counted. One that runs out of steps may have up to 50 meV left. The size correction (after Kumagai and Oba) uses a static permittivity of 25 to 100 by axis. Of two sites it is on the one that is lowest at a charge of +2, by 1.36 eV in PBEsol. Its other charges were started only there, and on another site its levels may differ.", "Where Ti has a partly filled d or f shell, its levels are less sure, since r²SCAN misplaces such a shell.", "Places off the site weren't searched at a charge of +2, and so small an ion may lie lower at one. Only the nearest neighbours are listed, so longer bonds may be left out. In such a compound of Ti, HSE06's gap may be too wide as well as too narrow, and the levels' depths err with it. The edges' error also passes into the formation energies of charged states, and of those with a shallow or localised carrier.", "The remaining notes are on the crystal's structure and ground state.", "The gap in r²SCAN is typically 20 to 30% too narrow, by our tests."], "caution": "Some of these results are doubtful; see the notes after them.", "values": {"host_band_gap_eV": 4.06, "stable_charges": [2, 1, 0], "further_charges_may_be_stable": true, "transition_levels": [{"charges": "+2/+1", "above_valence_band_eV": 3.9, "below_conduction_band_eV": 0.16, "kind": "electron localised at the defect"}, {"charges": "+1/0", "above_valence_band_eV": null, "below_conduction_band_eV": null}], "formation_energy_with_fermi_level_at_valence_band_top_eV": {"+2": -7.12, "+1": -3.22, "0": null}, "formation_energy_with_fermi_level_in_mid_gap_eV": -3.05, "growth_for_these_energies": {"favours_the_defect": "most", "chemical_potentials_from_elements_at_0_K_eV": {"Ti": -0.45, "Ca": -1.31}, "in_equilibrium_with": ["the phases into which the crystal would decompose, in its place", "solid CaTiO₃ from the Materials Project", "solid TiO from the Materials Project"]}, "opposite_growth": {"chemical_potentials_from_elements_at_0_K_eV": {"Ti": -8.57, "Ca": -5.37}, "in_equilibrium_with": ["the phases into which the crystal would decompose, in its place", "O₂ gas at 1000 K and 1 bar", "solid Ca₂TiO₄ (structure by analogy)"], "adds_to_formation_energy_eV": 4.06}, "unpaired_electrons": {"+2": 0, "+1": 1}, "capture_of_a_carrier": {"charge_before": 1, "captures": "hole", "zero_phonon_line_eV": 3.9, "relaxation_energy_eV": 0.98, "mean_phonon_energy_meV": 68, "huang_rhys_factor": 14.4, "classical_barrier_to_nonradiative_capture_eV": 2.17, "emission_peak_if_radiative_eV": 2.92, "emission_width_at_300_K_eV": 0.65}}, "structure": {"cell": {"a": 19.385, "b": 5.406, "c": 5.451}, "sites": [["Ca", "4a", 0, 0.2462, 0], ["Ca", "8b", 0.1876, 0.2415, 0.0761], ["Ti", "8b", 0.0996, 0.2499, 0.5438], ["O", "4a", 0, 0.3215, 0.5516], ["O", "8b", 0.0843, 0.0388, 0.2446], ["O", "8b", 0.1121, 0.4601, 0.824], ["O", "8b", 0.1976, 0.1861, 0.5164]], "relaxed_in": "r²SCAN", "starting_structure": "a calculated one from the Materials Project"}, "ground_state": {"method": "r²SCAN", "program": "our DFT code", "energy_above_hull_meV_per_atom": 11, "magnetic_order": "none"}, "notes_on_the_results": {"notes": ["Aligned by the mean electrostatic potential, HSE06's valence-band top lies 0.70 eV below r²SCAN's, and its conduction-band bottom 0.47 eV above r²SCAN's, whose gap is 2.89 eV with the supercell's settings. Unless it is said below, a deep level stays put while those edges move, so its depth changes by that edge's shift.", "The formation energies and levels are from single points in our DFT code with r²SCAN, at the same k-point, on the structures that VASP relaxed: the perfect cell's and the defect's at a charge of +2, and also as the trapped electron distorts it. The elements' energies are our DFT code's too, as the chemical potentials are. The structures, the spins, the orbitals that decide which states count, the band masses and the relaxation that follows a capture are VASP's. So are r²SCAN's own gap and band edges above, and the energy by which the perfect crystal traps a carrier, which therefore compares only roughly with the energies here.", "At the level (+2/+1) the electron is localised on a single Ti (one with 6 O neighbours). Its energy is taken from the orbital that it fills, in the distorted cell with that orbital empty, since r²SCAN would spread it out, and moves with the conduction-band bottom from r²SCAN to HSE06. The level (+1/0) isn't given: a further electron may well be held like the one before it, but this method can't show how deeply. It isn't known whether the defect can turn negative.", "At a charge of +2, it has 6 O at 1.83 to 2.66 Å, where Ca had 6 O at 2.28 to 2.56 Å. At a charge of +1 the defect has the localised electron. 79% of its orbital is on one Ti. The Ti's 6 bonds to O, of 1.83 to 2.66 Å, lengthen by between 0.01 and 0.16 Å.", "These energies put the crystal 11 meV per atom above its competing phases of other formulas, which is within the functional's error, so it is taken as level with them, which narrows the chemical potentials' range or fixes them.", "At a charge of +1 the defect can capture a hole from the valence-band top, which frees 3.90 eV. The atoms then move, by 1.6 amu^½ Å in mass-weighted distance, and give 0.98 eV to phonons, so the emission peaks at 2.92 eV. Of that relaxation, 0.35 eV is the correction for the cell's size, mostly for the ions' polarisation beyond it. The motion and its forces are only those within the cell. By the forces that set off that motion, the phonons' mean energy is 68 meV, and so the Huang–Rhys factor is 14. That makes the band 0.61 eV wide at half its height in the cold, and 0.65 eV at 300 K. The two states' parabolas cross 2.2 eV up, which is the classical barrier to capture without light. Any error in HSE06's gap passes into these energies. Stiff modes rule the phonons' mean energy, so the Huang–Rhys factor is a lower bound. The hole is taken from its band's edge, though by this method it first traps itself in this crystal, by 0.65 eV, which would lower the zero-phonon line by as much. In our tests in GaN, this method's emission peaks were 0.15 to 0.9 eV too low.", "These numbers aren't settled, and are only for information. With the Fermi level at the valence-band top, the formation energy came out at 0.84 eV or less at a charge of 0. A bound isn't a run's energy, but that of the next charge with a weakly bound carrier added.", "O₂ is taken as no richer than at 1000 K and 1 bar, and all else is at 0 K. With the Fermi level less than 3.56 eV above the valence-band top its energy is below zero, so it would form until it had pushed the Fermi level back."]}, "run_times": {"this_property": ["Our DFT code, r²SCAN single point, 4 runs: from 16 s (24 atoms, 36 k-points) to 60 s (96 atoms, 1 k-point) on 4 vCPUs, summing to 2.5 min.", "Our DFT code, HSE06 single point with band energies (24 atoms, 36 k-points, bands at 3 k-points): 1.9 min on 16 vCPUs (AMD EPYC).", "Our DFT code, r²SCAN single point with band energies, 2 runs (24 atoms, 72 k-points): 28 s (bands at 4 k-points) and 44 s (bands at 14 k-points) on 4 vCPUs.", "Our DFT code, r²SCAN DFPT Γ-point phonons, permittivity and Born charges with their ground state (24 atoms, 75 k-points, further k-points of its own for the field's response): 2.0 min on 16 vCPUs (AMD EPYC).", "pydefect, finite-size charge corrections, 14 runs: 2 to 6 s each on 4 vCPUs, summing to 43 s.", "Its runs, timed or not, include those on the perfect crystal, and any on an element, but not those behind its hull of competing phases."]}}